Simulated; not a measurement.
{"formula": "SrLaAgTe2Se", "space_group": "Cmcm", "property": "relaxed structure and formation energy", "method": {"name": "r²SCAN+rVV10", "program": "dft", "known_error": "On compounds with a large volume per atom in our tests, it missed measured formation enthalpies by 0.06 eV per atom and volumes by 1.7% on average. Its competing phases and elements may have used any of our builds. Put on one zero, their energies agreed within 0.13 meV per atom in nine of ten, but about one magnetic run in fifty ended in another state."}, "notes": ["A learned potential took the relaxation's first steps, and DFT finished it. No distortion of lower symmetry was looked for, except any that an order of spins or orbitals brings, so the crystal may be unstable against one.", "The values with spin–orbit coupling rest on a further run, with no atom moved. All the others leave it out.", "The hull is built from a list of measured and predicted phases of these elements, in the same method. Most of those were relaxed by a learned potential and then loosely by DFT, which in a few left the potential's cell as it was.", "In our tests the cohesive energies of 22 transition metals missed by 0.4 eV per atom on average, and a compound carries its elements' errors in proportion.", "Our list of phases has no other structure of this formula, so none was compared.", "r²SCAN+rVV10 puts Cu's and Ag's filled d levels too high, so such a compound's gap is typically 0.6 to 1.1 eV too narrow, and can close.", "With spin–orbit coupling a gap in r²SCAN+rVV10 is usually too narrow, so it needn't be nearer the real one than the gap without."], "structure": {"cell": {"a": 4.475, "b": 14.593, "c": 11.16}, "sites": [["Ag", "4c", 0, 0.4773, 0.25], ["Sr", "4c", 0, 0.7359, 0.25], ["La", "4a", 0, 0, 0], ["Te", "8f", 0, 0.3497, 0.0643], ["Se", "4c", 0, 0.0831, 0.25]], "relaxed_in": "r²SCAN+rVV10", "before_relaxation": {"source": "a calculated one from the Open Quantum Materials Database", "space_group": "Cmcm", "cell": {"a": 4.473, "b": 14.69, "c": 11.217}, "sites": [["Ag", "4c", 0, 0.4752, 0.25], ["Sr", "4c", 0, 0.7355, 0.25], ["La", "4a", 0, 0, 0], ["Te", "8f", 0, 0.349, 0.0629], ["Se", "4c", 0, 0.0823, 0.25]]}}, "values": {"formation_energy_eV_per_atom": -1.594, "energy_above_hull_meV_per_atom": 32, "cohesive_energy_eV_per_atom": 4.44, "band_gap_eV": 1.33, "gap_is_direct": false, "least_direct_gap_eV": 1.67, "density_g_per_cm3": 6.09, "volume_Å3_per_atom": 30.36, "magnetic_order": "none", "formation_energy_with_spin_orbit_eV_per_atom": -1.589, "band_gap_with_spin_orbit_eV": 1.2, "least_direct_gap_with_spin_orbit_eV": 1.54, "dimensions_of_bonding": 3, "is_polar": false, "nearest_neighbours_Å": {"Ag–Se": 2.72, "Ag–Te": 2.79, "La–Se": 3.04, "Sr–Se": 3.16}, "neighbours": {"Ag": "2 Se at 2.72 Å, 2 Te at 2.79 Å and 4 La at 3.59 Å [AgSe₂Te₂ tetrahedron, angles 96 to 112°]", "Sr": "2 Se at 3.16 Å and 6 Te (4 at 3.47 and 2 at 3.72 Å)", "La": "2 Se at 3.04 Å, 4 Te at 3.21 Å and 4 Ag at 3.59 Å [LaSe₂Te₄ octahedron, angles 86 to 94°]", "Te": "1 Ag at 2.79 Å, 2 La at 3.21 Å and 3 Sr (2 at 3.47 and 1 at 3.72 Å)", "Se": "2 Ag at 2.72 Å (111° apart), 2 La at 3.04 Å and 2 Sr at 3.16 Å"}, "shortest_distances_of_other_pairs_Å": {"Ag–Sr": 3.77}, "lowest_mixture_of_other_formulas": [{"formula": "SrLa2Se4", "space_group": "I-42d", "share_of_atoms": 0.292, "formation_energy_eV_per_atom": -2.382, "structure_is_from": "the Materials Project"}, {"formula": "LaTe2", "space_group": "P4bm", "share_of_atoms": 0.25, "formation_energy_eV_per_atom": -1.642, "structure_is_from": "the Materials Project"}, {"formula": "SrTe", "space_group": "Fm-3m", "share_of_atoms": 0.25, "formation_energy_eV_per_atom": -2.04, "structure_is_from": "the Materials Project"}, {"formula": "Ag2Te", "space_group": "P2_1/c", "share_of_atoms": 0.125, "formation_energy_eV_per_atom": -0.081, "structure_is_from": "the Materials Project"}, {"formula": "Ag", "share_of_atoms": 0.083}], "energy_above_that_mixture_meV_per_atom": 32}, "notes_on_the_results": {"notes": ["Through its 2 Te and 2 Se, Ag shares edges with 3 Sr and 4 La, and corners with 2 Ag (Ag–Se–Ag 111°) and 4 Sr. Through its 6 Te and 2 Se, Sr shares faces with 2 Sr, edges with 3 Ag, 4 Sr and 6 La, and corners with 4 Ag and 4 La. Through its 4 Te and 2 Se, La shares edges with 4 Ag, 6 Sr and 2 La, and corners with 4 Sr and 2 La (La–Se–La 133°).", "The formation energy is relative to fcc Ag, fcc Sr (ferromagnetic in r²SCAN+rVV10, unlike the real metal; the moments lower that metal by about 8 meV per Sr atom), double hcp La, trigonal Te and trigonal Se.", "No moments survive from a start with parallel spins.", "The band gap is indirect, from Γ to the zone-boundary point k = (0, 1, 0). The least direct gap lies at Γ. Here k is in the reciprocal axes of the conventional cell."]}, "run_times": {"relaxation_and_ground_state": ["The learned potential PET-MAD, first guess at the structure, which DFT may not use (12 atoms): 11 s on 4 vCPUs (Intel Xeon).", "r²SCAN+rVV10 single point, 3 runs (12 atoms): from 15 s (24 k-points) to 28 s (120 k-points) on 4 vCPUs (AMD EPYC), summing to 66 s.", "r²SCAN+rVV10 relaxation (12 atoms, 24 k-points, 5 steps): 28 s on 4 vCPUs (AMD EPYC).", "r²SCAN+rVV10 single point with band energies (12 atoms, 24 k-points, bands at 62 k-points): 13 s on 16 vCPUs (AMD EPYC).", "r²SCAN+rVV10 single point with band energies (12 atoms, 24 k-points, bands at 17 k-points): 20 s on 4 vCPUs (AMD EPYC).", "r²SCAN+rVV10+SOC single point with band energies, 2 runs (12 atoms, 24 k-points): 17 s (bands at 9 k-points) and 24 s (with a search for the band edges over many further k-points) on 16 vCPUs (AMD EPYC).", "Together these used 23 vCPU-minutes."]}}